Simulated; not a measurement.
{"formula": "ScTiAu4Ga2", "space_group": "P4/mmm", "property": "optical response and colour of a metal", "method": {"name": "r²SCAN", "program": "dft", "known_error": "In our tests on 21 metals, its reflectance near 633 nm missed the measured one by 4 percentage points in the median, but by 19 to 28 in copper, TiN and AuAl₂, and in an earlier test by 38 in VN."}, "notes": ["The spectrum is that of independent particles, without local fields or spin–orbit coupling. The free electrons' damping isn't calculated, but taken as 0.1 eV. The transitions between bands are smeared by 0.1 eV, and their lifetimes, which would smooth peaks and dips, are left out.", "A reflectance is a flat surface's at normal incidence, and the colour is that of its mirror reflection in daylight. They and ε are means over polarisations. The film is free-standing and has that mean ε, and the sunlight is AM1.5G. The sphere is far smaller than the wavelength, and a value for a range is a mean over photon energy.", "r²SCAN puts the filled d bands of Au too high, so any transitions from them begin too low, in a true metal by some tenths of an eV.", "The lowest plasmon is taken as the first energy at which ε₁ rises through zero with an ε₂ under 2, or under 5 if that zero is sharp. The strongest peak of energy loss can lie far higher. Over 8 eV ε₁ often grazes zero, so the plasmon can be many eV wide, and another zero could have counted. Its energy hasn't been tested against measurement."], "structure": {"cell": {"a": 4.579, "c": 6.527}, "sites": [["Sc", "1a", 0, 0, 0], ["Ti", "1d", 0.5, 0.5, 0.5], ["Au", "4i", 0, 0.5, 0.2592], ["Ga", "1b", 0, 0, 0.5], ["Ga", "1c", 0.5, 0.5, 0]], "relaxed_in": "r²SCAN", "starting_structure": "a calculated one from the Open Quantum Materials Database"}, "values": {"unscreened_plasma_energy_of_free_electrons_eV": 4.83, "least_unscreened_plasma_energy_over_polarisations_eV": 4.71, "polarisation_of_plasmon_and_onset": "none, as they are those of the mean ε", "lowest_plasmon_eV": 12.66, "interband_onset_eV": null, "reflectance_percent": {"450 nm": 49, "550 nm": 57, "633 nm": 62, "650 nm": 63}, "permittivity_at_633_nm": {"ε1": -7.4, "ε2": 19}, "interband_ε2": {"0.5 eV": 34, "0.75 eV": 33, "1 eV": 47, "1.25 eV": 44, "1.5 eV": 34, "2 eV": 18, "3 eV": 11, "5 eV": 9.6}, "plasmonic_quality_−ε1/ε2_at_633_nm": 0.39, "colour_CIELAB": {"L*": 80, "a*": 0, "b*": 7, "C*": 7}, "sunlight_absorbed_by_an_opaque_piece_percent": 38, "daylight_through_a_10_nm_film_percent": 26, "width_of_hyperbolic_range_eV": 0.0, "absorption_of_a_small_sphere_in_water_um2_per_um3": {"400 to 700 nm": 18, "700 to 1350 nm": 3.8}, "mean_interband_ε2_from_800_to_2500_nm": 39}, "ground_state": {"method": "r²SCAN", "program": "dft", "energy_above_hull_meV_per_atom": 82, "magnetic_order": "none"}, "notes_on_the_results": {"notes": ["The free electrons' plasma energy is 4.83 eV (4.9 across c and 4.7 along c). The mean ε₁ first rises through zero at 0.77 eV, but with an ε₂ of 38 that is too damped to count as a plasmon. The lowest zero that is sharp, or has little loss, is the plasmon at 12.66 eV.", "Up to 8 eV, the mean ε₂ of the transitions between bands has a local peak of 50 at 1.1 eV. It is already over 1 at 0.3 eV, the lowest energy that is looked at, so no onset is given. A clear window, in which it stays under 1 just above the plasmon, is looked for only where the plasmon lies under 5 eV.", "The absorption of a small sphere of it in water has no strong, clear peak between 0.5 and 5 eV, but rises to 52 μm² per μm³ by 5 eV. The sphere's plasmon needs ε₁ near −3.5 and a small ε₂.", "From 3.21 eV to 3.82 eV, ε₁ is negative for one polarisation and positive for another, and that is the widest of several such stretches. But to count as hyperbolic it has to be larger in size than ε₂ in both, and no such range is 0.05 eV wide. Within that stretch it comes nearest at 3.64 eV, where ε is 1.0 + 11i across c and −1.4 + 10i along c."]}, "run_times": {"this_property": ["r²SCAN single point with independent-particle optics (8 atoms, 490 k-points, 245-point k-mesh for the optics, 115 bands, k·p interpolation between the k-points): 69 s on 4 vCPUs (AMD EPYC)."]}}